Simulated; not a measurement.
{"formula": "MgF2", "space_group": "P4_2/mnm", "property": "barrier to an ion's migration", "of": {"ion": "F", "charge": -1, "mechanism": "interstitial", "path": "the easiest that leads in all three directions"}, "method": {"name": "r²SCAN in a supercell, on paths from nudged elastic bands in the learned potential PET-MAD", "program": "The DFT code, with UPET 0.3.1 and ASE 3.30 for the paths", "known_error": "For insulators' own interstitials we have compared only four barriers with measurements, and plain r²SCAN was 0.2 to 0.4 eV too low for F in three fluorites, and 0.06 for Ag in AgBr."}, "notes": ["The barrier is the least energy, above the lowest form of one isolated interstitial, at which the hops that were found join into one network in three directions. The energy to make the interstitial, its binding to other defects, and zero-point motion are left out.", "The supercell has 48 atoms and repeats every 8.9 Å, with the crystal's lattice held. The interstitial is made by adding F⁻, against a uniform background charge, so no polaron goes with it.", "The potential's own figures, the hops' lengths and the size corrections come from structures that the learned potential PET-MAD relaxed and DFT didn't. The potential was trained on r²SCAN, and has no notion of charge.", "Each energy has its own size correction, for the strain between the defect and its periodic copies, which the potential finds in a cell of 288 atoms.", "The search follows a limited number of forms and hops, and can miss a lower path.", "Fixed settings of the search for hops, unless a run says otherwise: BFGS relaxes the defect's forms to 0.015 eV/Å or for 150 steps, whichever comes first. Each hop is first relaxed halfway along, in up to 5 of the roomiest ways past the atoms in between. Only hops that may bear on a barrier, and a few more, get a band, by one of those ways. Another way gets one only if its middle lies below that band's top, so a lower way can be missed. A band starts with 5 to 9 images between its ends, and has springs of 1 eV/Å² and the improved tangent. FIRE moves it to 0.3 eV/Å or for 25 steps, and then, with its top image climbing and looser limits for the others, to 0.04 eV/Å or for 80 steps. A band that passes a resting place is split there. A top image that hasn't settled is then moved on its own, by BFGS. A hop is given up if its ends relax to other places, if over 0.12 eV/Å is left on its top image, or if an atom jumps over 2.2 Å between images. In a larger cell BFGS relaxes each form and saddle to 0.01 eV/Å or for 110 steps, with a saddle kept from moving along its unstable mode, or along its band if none is found. It counts as lost there if its fastest atom's distance to one of its 4 nearest neighbours changes by over 0.3 Å. Any band still running 120 minutes into the search is stopped, and so is any relaxation at 180 minutes.", "Fixed settings of the denser bands in PET-MAD: up to 12 hops that still have no saddle, and may decide the easiest path or the barrier that was asked for, get such bands from two starts, and keep the lower. Those have 7 to 35 images between their ends, whatever number the run has set, and springs of 5 eV/Å². FIRE moves them whole for up to 250 steps, and only then do their top images climb, by BFGS. They are given up 220 minutes into the search, and in this potential the search's other two limits on time are 180 minutes longer than usual.", "Fixed settings of DFT's correction of a hop: it takes up to 10 quasi-Newton steps, which start from the potential's force constants and move no atom over 0.2 Å. They end once the next is predicted to change the energy by under 0.02 eV, or 0.06 after the last that is allowed, and that change is added. A saddle whose first forces reach 0.15 eV/Å (rms) is also tested by a step off it, if any step is left.", "The remaining notes are on the crystal's structure and ground state.", "The gap of a halide in r²SCAN is typically 25 to 35% too narrow, by our tests."], "values": {"barrier_in_all_three_directions_eV": 0.01, "hops_calculated_in_DFT": [{"between": "form A and form B", "atoms_move_by_Å": [1.31, 0.86], "saddle_above_the_lowest_form_eV": 0.01}], "energy_above_the_lowest_form_eV": {"form A": 0.0, "form B": 0.01}, "size_correction_in_the_barrier_eV": -0.02, "by_the_learned_potential_alone": {"barrier_in_all_three_directions_eV": 0.04, "energies_along_the_limiting_hop_without_size_correction_eV": [0.0, 0.02, 0.04, 0.06, 0.06, 0.06, 0.04], "limiting_hop_bows_by_Å": 0.3}}, "structure": {"cell": {"a": 4.622, "c": 3.046}, "sites": [["Mg", "2a", 0, 0, 0], ["F", "4f", 0.303, 0.303, 0]], "relaxed_in": "r²SCAN", "starting_structure": "a calculated one from the Materials Project"}, "ground_state": {"method": "r²SCAN", "program": "dft", "energy_above_hull_meV_per_atom": 0, "magnetic_order": "none"}, "notes_on_the_results": {"notes": ["As the potential relaxes it, without DFT, the interstitial can rest in several forms. Form A is at (0.06, 0.47, 0.23), with 2 Mg at 2.04 to 2.09 Å and 4 F at 2.24 to 2.38 Å. Form B, which is 0.03 eV higher, is a pair of F atoms 2.17 Å apart, in place of one on a site of F.", "The limiting hop runs uphill nearly all the way, so the barrier is the interstitial's own energy at its upper end, from which it has next to no barrier against falling back. As the potential relaxes it, form A has equivalent places 0.6 Å apart, which the search counts as one. No saddle was sought for the step between them, so if the path needs that step, the barrier may be higher.", "Where the potential has the limiting hop's saddle, the F that moves farthest has 3 Mg at 2.05 to 2.13 Å and 6 F at 2.21 to 2.58 Å (of the other atoms the nearest is Mg, at 2.51 Å). On the site that it leaves, its nearest Mg in the perfect crystal are 3 at 1.99 Å. If its nearest Mg at the saddle had stayed where they are in the perfect crystal, they would be 2.21 to 2.26 Å away.", "On the potential's interstitial and saddle, r²SCAN found forces of 0.10 eV/Å (rms). Relaxing them in r²SCAN moved atoms by up to 0.08 Å. That took 1 step for the interstitial and 1 step for the saddle.", "Of 3 candidate hops, the potential has a finished band for each. With no correction for the cell's size, it has the limiting hop's top at 0.06 eV. The lowest hop that this calculation left to the potential is one from form A to form A, of 1.51 Å, with its top at 0.06 eV.", "The easiest path, which crosses the crystal along c, takes 0.00 eV, by a calculation that rests partly on structures which only the potential relaxed.", "In the supercell the potential has 0.06 eV for the saddle that limits its own easiest path, and on the same structures, with no atom moved, a second potential, PET-OMat, has 0.01 eV.", "The remaining notes are on the crystal's structure and ground state.", "The crystal's relaxation began in space group Pnnm with 6 atoms in the primitive cell, and ended within 0.03 Å of the higher symmetry of space group P4_2/mnm."]}, "run_times": {"this_property": ["The learned potential PET-MAD, relaxations and nudged elastic bands for an interstitial's hops, then single points of the smaller cell in PET-OMat (49 atoms, at least 3 paths, minima and saddles relaxed again with 289 atoms): 4.0 min on 16 vCPUs (AMD EPYC).", "The learned potential PET-MAD, finite-difference Hessian to precondition DFT's steps, 3 runs (49 atoms): 35 to 48 s each on 4 vCPUs (AMD EPYC), summing to 2.1 min.", "r²SCAN single point, 6 runs (49 atoms, 1 k-point, charged cell): 8 to 13 s each on 4 vCPUs (AMD EPYC), summing to 61 s.", "Together these used 77 vCPU-minutes."]}}